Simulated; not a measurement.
{"formula": "Cu7GaAl4", "space_group": "P-1", "property": "relaxed structure and formation energy", "method": {"name": "r²SCAN", "program": "dft", "known_error": "On alloys and other crystals with few anions or none in our tests, it missed measured formation enthalpies by 0.05 eV per atom and volumes by 1.5% on average. Its competing phases and elements may have used any of our builds. Put on one zero, their energies agreed within 0.13 meV per atom in nine of ten, but about one magnetic run in fifty ended in another state."}, "notes": ["A learned potential took the relaxation's first steps, and DFT finished it. No distortion of lower symmetry was looked for, except any that an order of spins or orbitals brings, so the crystal may be unstable against one.", "The hull is built from a list of measured and predicted phases of these elements, in the same method. Most of those were relaxed by a learned potential and then loosely by DFT, which in a few left the potential's cell as it was.", "In our tests the cohesive energies of 22 transition metals missed by 0.4 eV per atom on average, and a compound carries its elements' errors in proportion.", "The states at the Fermi level are averaged over about 0.1 eV.", "A label such as Cu1 counts that element's sites, in the structure's order.", "The formation energy is relative to fcc Cu, α-Ga and fcc Al.", "Our list of phases has no other structure of this formula, so none was compared."], "values": {"formation_energy_eV_per_atom": -0.178, "energy_above_hull_meV_per_atom": 38, "cohesive_energy_eV_per_atom": 3.88, "band_gap_eV": 0.0, "states_at_fermi_level_per_eV_per_atom": 0.19, "unenhanced_sommerfeld_coefficient_mJ_per_K2_per_mol_of_atoms": 0.45, "density_g_per_cm3": 6.78, "volume_Å3_per_atom": 12.71, "magnetic_order": "none", "dimensions_of_bonding": 3, "is_polar": false, "nearest_neighbours_Å": {"Cu–Al": 2.5, "Cu–Ga": 2.59}, "neighbours": {"Cu1": "4 Al (2 at 2.52 and 2 at 2.69 Å), 2 Ga at 2.60 Å and 6 Cu (2 at 2.60, 2 at 2.65 and 2 at 2.67 Å) [cuboctahedron]", "Cu2": "5 Al at 2.53 to 2.63 Å, 6 Cu at 2.57 to 2.76 Å and 1 Ga at 2.59 Å [anticuboctahedron]", "Cu3": "6 Al at 2.57 to 2.63 Å, 5 Cu at 2.60 to 2.76 Å and 1 Ga at 2.64 Å [anticuboctahedron]", "Cu4": "3 Al (1 at 2.50 and 2 at 2.59 Å), 7 Cu at 2.58 to 2.67 Å and 2 Ga at 2.62 and 2.68 Å [cuboctahedron]", "Ga": "10 Cu at 2.59 to 2.68 Å and 2 Al at 2.62 Å [cuboctahedron]", "Al1": "8 Cu at 2.50 to 2.62 Å and 4 Al at 2.69 to 2.79 Å [anticuboctahedron]", "Al2": "8 Cu at 2.53 to 2.69 Å, 1 Ga at 2.62 Å and 3 Al (1 at 2.69, 1 at 2.74 and 1 at 2.79 Å) [anticuboctahedron]"}, "lowest_mixture_of_other_formulas": [{"formula": "Cu9Al4", "space_group": "P-43m", "share_of_atoms": 0.542, "formation_energy_eV_per_atom": -0.23, "structure_is_from": "the Materials Project"}, {"formula": "CuAl", "space_group": "C2/m", "share_of_atoms": 0.333, "formation_energy_eV_per_atom": -0.238, "structure_is_from": "the Materials Project"}, {"formula": "CuGa2", "space_group": "Fm-3m", "share_of_atoms": 0.125, "formation_energy_eV_per_atom": -0.099, "structure_is_by_analogy": true}], "energy_above_that_mixture_meV_per_atom": 38}, "structure": {"cell": {"a": 4.627, "b": 5.2, "c": 6.509, "alpha": 91.26, "beta": 103, "gamma": 90.39}, "sites": [["Cu", "1a", 0, 0, 0], ["Cu", "2i", 0.2132, 0.504, 0.6654], ["Cu", "2i", 0.2762, 0.768, 0.3371], ["Cu", "2i", 0.4957, 0.7488, 1.0004], ["Ga", "1c", 0, 0.5, 0], ["Al", "2i", 0.2229, 0.0082, 0.6808], ["Al", "2i", 0.2971, 0.2741, 0.3371]], "relaxed_in": "r²SCAN", "before_relaxation": {"source": "a calculated one from the Alexandria database", "space_group": "P-1", "cell": {"a": 4.649, "b": 5.277, "c": 6.61, "alpha": 90.97, "beta": 103.21, "gamma": 90.31}, "sites": [["Cu", "1a", 0, 0, 0], ["Cu", "2i", 0.2154, 0.5032, 0.6646], ["Cu", "2i", 0.2752, 0.7677, 0.3376], ["Cu", "2i", 0.4975, 0.7489, 0.9992], ["Ga", "1c", 0, 0.5, 0], ["Al", "2i", 0.225, 0.0081, 0.6816], ["Al", "2i", 0.2942, 0.2733, 0.3372]]}}, "notes_on_the_results": {"notes": ["The CuGa₂ in the mixture lies 21 meV per atom below a measured form, which is in space group P4/mmm (COD 1524302).", "The relaxed crystal is itself among the listed phases, one from Alexandria.", "No lower state came from starting with parallel spins."]}, "run_times": {"relaxation_and_ground_state": ["The learned potential PET-MAD, first guess at the structure, which DFT may not use (12 atoms): 17 s on 4 vCPUs (Intel Xeon).", "r²SCAN single point, 5 runs (12 atoms): from 10 s (60 k-points, spin-polarised) to 1.7 min (576 k-points) on 4 vCPUs, summing to 3.2 min.", "r²SCAN relaxation (12 atoms, 240 k-points, 5 steps): 46 s on 4 vCPUs (Intel Xeon Platinum 8488C).", "r²SCAN relaxation (12 atoms, 576 k-points, 4 steps): 19 s on 16 vCPUs (AMD EPYC).", "r²SCAN single point with band energies (12 atoms, 280 k-points, bands at 734 k-points): 2.6 min on 4 vCPUs (AMD EPYC 7R13).", "Together these used 32 vCPU-minutes."]}}